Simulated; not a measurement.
{"formula": "NiS", "space_group": "P6_3/mmc", "property": "the elastic constants, and the bulk, shear and Young's moduli", "method": {"name": "small strains, starting from the crystal as relaxed in LDA", "program": "our DFT code", "run_in": "LDA", "as_run": ["Our DFT code strained the relaxed crystal, in LDA."], "in_general": "The cell is strained slightly along each independent direction, its atoms are relaxed, and the elastic constants are read from the stresses, in the ground state's own method and magnetic order. The moduli are Hill's means for a dense polycrystal at 0 K. They say how a perfect crystal gives at first, and nothing of when it yields or breaks. Our DFT code, VASP or ABINIT gives the forces and stresses, and our own scripts fit the constants to them. Outside our DFT code they also relax the atoms, and they correct VASP's stress for its cutoff."}, "notes": ["Our DFT code strained the relaxed crystal, in LDA."], "caution": "Some of these results are doubtful; see the notes after them.", "values": {"bulk_modulus_in_GPa": 175, "shear_modulus_in_GPa": 25, "Young's_modulus_in_GPa": 72}, "structure": {"cell": {"a": 3.381, "c": 5.006}, "sites": [["Ni", "2a", 0, 0, 0], ["S", "2c", "1/3", "2/3", 0.25]], "relaxed_in": "LDA", "starting_structure": "a measured one from the Crystallography Open Database"}, "notes_on_the_results": {"notes": ["Elastic constants in GPa (atoms relaxed under strains of about 2%, x along a and y in the plane of a and b): C₁₁ = 226, C₁₂ = 170, C₁₃ = 128, C₃₃ = 268, C₄₄ = 12.3.", "A polycrystal, by Hill's mean: bulk modulus 175 GPa, shear modulus 25.2 GPa, Young's modulus 72.1 GPa, Poisson's ratio 0.43. The crystal is so anisotropic that the mean is only a rough guide, since Reuss's and Voigt's bounds put the shear modulus between 20.2 and 30.2 GPa."]}, "run_times": {"this_calculation": ["Our DFT code, LDA relaxation in a fixed cell for the elastic constants, 4 runs (4 atoms, 7,260 k-points): from 5 s (1 step) to 54 s (3 steps) on 16 vCPUs (Intel Xeon), summing to 2.0 min."]}}